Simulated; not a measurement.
{"formula": "Tl3LaY2Se6", "space_group": "C2/m", "property": "spin–orbit splittings at the band edges", "method": {"name": "r²SCAN with spin–orbit coupling", "program": "dft", "known_error": "In our tests on 11 semiconductors with no atom heavier than tellurium, r²SCAN's split-off energies were typically 5% under the measured ones (in Carrier and Wei, arXiv:cond-mat/0403409), while its gaps are usually too narrow, and its spin splittings have had only one test against measurement (Sakano et al., arXiv:1205.3005)."}, "notes": ["The bands, and so the gap, were made self-consistent with spin–orbit coupling, with no atom moved.", "The crystal has an inversion, which with time reversal keeps every level twofold, so no band's spins are split.", "Coordinates of k are in the reciprocal axes of the conventional cell.", "The remaining notes are on the crystal's structure and ground state.", "The gap in r²SCAN+rVV10 is typically 20 to 30% too narrow, by our tests."], "values": {"r²SCAN_gap_without_the_coupling_eV": 1.63, "r²SCAN_gap_with_the_coupling_eV": 1.58, "valence_top_at": "zone-boundary point k = (0, 0, 0.5)", "conduction_bottom_at": "near k = (0.6, 0.21, −0.53)", "valence_spin_splitting_meV": 0, "valence_spin_splitting_coefficient_α_eV_Å": 0, "conduction_spin_splitting_meV": 0, "conduction_spin_splitting_coefficient_α_eV_Å": 0}, "structure": {"cell": {"a": 7.318, "b": 12.665, "c": 8.041, "beta": 107.63}, "sites": [["Tl", "2a", 0, 0, 0], ["Tl", "4g", 0, 0.336, 0], ["La", "2d", 0, 0.5, 0.5], ["Y", "4h", 0, 0.1668, 0.5], ["Se", "4i", 0.2232, 0, 0.7068], ["Se", "8j", 0.243, 0.3271, 0.7102]], "relaxed_in": "r²SCAN+rVV10", "starting_structure": "a calculated one from the Alexandria database"}, "ground_state": {"method": "r²SCAN+rVV10", "program": "dft", "energy_above_hull_meV_per_atom": 5, "magnetic_order": "none"}, "notes_on_the_results": {"notes": ["Without the coupling, neither edge is a threefold level that lies clear of the other bands, so no split-off energy is given."]}, "run_times": {"this_property": ["r²SCAN single point, 2 runs (12 atoms): 12 s (24 k-points) and 31 s (5×5×5 k-mesh) on 4 vCPUs (Intel Xeon).", "r²SCAN single point with band energies, 2 runs (12 atoms, 24 k-points): 10 s (bands at 77 k-points) and 11 s (bands at 51 k-points) on 16 vCPUs (Intel Xeon).", "r²SCAN single point with band energies (12 atoms, 24 k-points, bands at 17 k-points): 19 s on 4 vCPUs (Intel Xeon).", "r²SCAN+SOC single point with band energies (12 atoms, 24 k-points, with a search for the band edges over many further k-points): 23 s on 16 vCPUs (Intel Xeon).", "Together these used 16 vCPU-minutes."]}}